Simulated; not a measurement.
{"formula": "Tl3NbS4", "space_group": "I-43m", "property": "band gap", "method": {"name": "HSE06, without phonons or spin–orbit coupling, but for the values that name the coupling", "program": "dft", "known_error": "In our tests on 56 compounds of Tl, Pb or Bi, HSE06 without spin–orbit coupling missed the measured gap by 0.5 eV on average, and was usually too wide."}, "notes": ["The change that spin–orbit coupling makes to the gap is from HSE06 made self-consistent with it.", "In our tests on 16 gaps under 4 eV, HSE06 with the coupling was 0.2 eV narrower than measured on average, and it can be 1 eV narrower in an ionic crystal."], "values": {"band_gap_eV": 3.13, "gap_type": "direct", "valence_top_at": "N", "conduction_bottom_at": "N", "least_direct_gap_eV": 3.13, "band_gap_with_spin_orbit_eV": 2.6, "gap_type_with_spin_orbit": "indirect", "least_direct_gap_with_spin_orbit_eV": 2.93}, "measured": ["Measured: band gap 2.58 eV.", "Measured: optical gap 2.5 eV (optical transmittance edge)."], "structure": {"cell": {"a": 7.638}, "sites": [["Tl", "6b", 0, 0.5, 0.5], ["Nb", "2a", 0, 0, 0], ["S", "8c", 0.1726, 0.1726, 0.1726]], "relaxed_in": "r²SCAN+rVV10", "starting_structure": "a calculated one from the Materials Project"}, "ground_state": {"method": "r²SCAN+rVV10", "program": "dft", "energy_above_hull_meV_per_atom": 0, "band_gap_eV": 2.6, "band_gap_with_spin_orbit_eV": 2.17, "magnetic_order": "none"}, "run_times": {"this_property": ["HSE06 single point with band energies, 2 runs (8 atoms): 13 s (3×3×3 k-mesh, bands at 2 k-points) and 27 s (4×4×4 k-mesh, bands at 1 k-point) on 16 vCPUs.", "HSE06+SOC single point with band energies (8 atoms, 3×3×3 k-mesh, bands at 2 k-points): 70 s on 16 vCPUs (AMD EPYC).", "Together these used 29 vCPU-minutes."]}}